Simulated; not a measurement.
{"molecule": "Co(acac)(C4H6)", "what": "How (acetylacetonato)(butadiene)cobalt ionises, takes up an electron and breaks into ions, in the gas", "formula": "C9H13CoO2", "ligands": {"acac": "acetylacetonato", "C4H6": "butadiene"}, "about": "Each species is calculated as one molecule in vacuum, in its lowest form found. Molecules are chosen to fill series, and some have never been made.", "series": ["The ions of M(acac)(C4H6), in the gas", "The ions of Co(C4H6)X, in the gas", "The ions of Co(acac)L (L neutral), in the gas", "Ions by the loss of acac from M(acac)(C4H6), in the gas", "Ions by the loss of X from Co(C4H6)X, in the gas", "Ions by the loss of acac from Co(acac)L (L neutral), in the gas", "Ions by the loss of C4H6 from M(acac)(C4H6), in the gas", "Ions by the loss of C4H6 from Co(C4H6)X, in the gas", "Ions by the loss of L from Co(acac)L (L neutral), in the gas"], "method": {"program": "PySCF 2.15.1, with density fitting. Our own code converges most of its orbitals, by direct minimisation, moves the atoms, and does some of its sums in a faster order.", "structures": "Relaxed in ωB97X-D3(BJ) and def2-TZVP (def2-SVP on C and H past 12 atoms), with core potentials beyond Kr, and with diffuse s and p functions for an anion. Differences of its forces gave the harmonic vibrations. Hirshfeld's charges and spins rest on spherical, spin-restricted Hartree–Fock atoms in their ground configurations, with fractional fillings.", "search": "A neutral's shapes, conformers and spins were searched with the learned potential OrbMol-v2, and then with DFT. Each ion was relaxed in its likely spins, first in def2-SVP, from the neutral's structure, from forms that the potential proposed and, with up to 8 atoms, from stretched and bent ones. It's the lowest form that any start reached, even if its bonds changed. Other isomers weren't searched for, and may lie lower.", "energies": "Differences of single points on those structures, with all electrons and scalar relativity (X2C), in x2c-TZVPPall with diffuse s, p and d functions (on H, x2c-TZVPall with a diffuse s). Each electronic state is the lowest found in ωB97X-D3(BJ), and the other methods start from it. Open shells are unrestricted, and so is a singlet where that was found to lower it. The main method is ωB97M-V, whose VV10 term is added after convergence, and B2GP-PLYP is a double hybrid. Each species has the spin that is lowest in ωB97M-V, unless all three other functionals put another lower. PBE0, and r²SCAN more so, tend to spread a hole or an extra electron too widely, which makes such ions too stable. An anion counts only if it holds its electron, in ωB97M-V and at its own structure, since the energy of one that doesn't depends on the basis.", "shared_terms": "Every method's value includes the same spin–orbit shift, from two-component X2C with Boettger's screening, in a split-valence basis, with 30% exact and 70% non-collinear Slater exchange, whose spin part is scaled where a transition metal's spin would otherwise change. In tests that scaling itself lowered a state by up to 0.14 eV (2% of an ionisation energy), and which states had it isn't recorded. The shift can also miss much of a degenerate level's lowering, which matters most in small radicals of heavy metals. Adiabatic values and thresholds are for 0 K, with the same unscaled zero-point energies. Vertical ones have none. An affinity is positive where the anion lies below the neutral.", "neutrals_whose_search_was_refined_in_PBE0-D3(BJ)_in_dft": ["Co(acac)(C4H6)", "Co(C4H6)", "acac", "Co(acac)", "1,3-C4H6"]}, "checks_against_measurements": ["On 24 measured vertical ionisation energies of transition metals' compounds (d⁰ and d¹⁰ halides and oxides, metallocenes and two carbonyls), ωB97M-V is off by a mean of 0.22 eV (2.3%), which passes the limit of 5% that was set beforehand, as do its trends. It had no case like this one, so this counts as unchecked.", "On 23 measured adiabatic ionisation energies of transition metals' compounds (small oxides, carbonyls, Cp compounds and three monofluorides), ωB97M-V is off by a mean of 0.22 eV (2.9%), which passes the limit of 5% that was set beforehand, as do its trends. It had no case like this one, so this counts as unchecked.", "On 36 measured adiabatic electron affinities of transition metals' compounds (mostly oxides and carbonyls, with only two halides), ωB97M-V is off by a mean of 0.20 eV (9.8%), which passes the limit of 12% that was set beforehand, as do its trends. It had no case like this one, so this counts as unchecked.", "On 14 measured vertical detachment energies (two thirds of them of metal halides' closed-shell anions), ωB97M-V is off by a mean of 0.13 eV (2.7%), but that is too few to judge. It gave no value for 1 more. Its mean signed error is -2.0%, and its largest is 0.22 eV. Its differences between related molecules are 17% off, and 5 of the 5 that are clearly not zero have the right sign. The other methods' mean errors are PBE0-D3(BJ) 11.1% on 14, r²SCAN-D4 15.0% on 14, B2GP-PLYP-D3(BJ) 5.4% on 14, CCSD(T) 1.2% on 14.", "On 16 measured thresholds of dissociative ionisation (of halomethanes, three hydrides and three carbonyls), ωB97M-V is off by a mean of 0.25 eV (2.1%), which passes the limit of 3% that was set beforehand, as do its trends. It had no case like this one, so this counts as unchecked.", "Vertical affinities and the other thresholds have no check of their own."], "check_of_the_search": "120 of these molecules, of up to 25 atoms, were drawn at random and calculated again from other starts, with twice the search. Of 63 main-group ones, 59 kept their ionisation energies and adiabatic affinity within 0.05 eV (about 0.5% of an ionisation energy), and in 1 a value changed by over 0.2 eV or only one search found the ion. Of 57 with a transition metal, 54 kept their ionisation energies and adiabatic affinity within 0.05 eV (about 0.5% of an ionisation energy), and in none a value changed by over 0.2 eV or only one search found the ion.", "check_in_a_second_code": "Psi4 1.11 repeated ωB97M-V's single points for 56 small molecules drawn at random, from its own first guess and with no search for the electronic state. Of 99 adiabatic ionisation energies and affinities, 88 agree within 0.02 eV (about 0.2% of an ionisation energy, or 1% of an affinity), and 9 differ by over 0.1 eV. In 8 of those Psi4's total energies are the higher, as they would be if it stopped in a higher state. The median difference is 0.3 meV. ", "doubts": ["Some of these results are doubtful; see the notes after them."], "ionisation": {"vertical_ionisation_energy": {"eV": {"ωB97M-V": 7.11, "PBE0-D3(BJ)": 7.09, "r²SCAN-D4": 7.19, "B2GP-PLYP-D3(BJ)": 6.92}, "agreement": "They agree on its sign, and span 0.27 eV (4% of ωB97M-V's).", "of_which_eV": {"spin–orbit": 0.0}}, "adiabatic_ionisation_energy": {"eV": {"ωB97M-V": 6.5, "PBE0-D3(BJ)": 6.54, "r²SCAN-D4": 6.8, "B2GP-PLYP-D3(BJ)": 6.27}, "agreement": "They agree on its sign, and span 0.53 eV (8% of ωB97M-V's).", "of_which_eV": {"zero-point": 0.0, "spin–orbit": 0.0}}, "the_ion's_relaxation_from_the_neutral's_structure_in_ωB97M-V_eV": -0.61, "the_orbital_that_is_emptied_in_ωB97M-V": {"percent_on": {"Co 3d": 94, "C 2p": 5}, "rms_radius_Å": 1.0, "without_that_electron_it_is_a": "quartet"}}, "attachment": {"adiabatic_electron_affinity": {"eV": {"ωB97M-V": 0.49, "PBE0-D3(BJ)": 0.44, "r²SCAN-D4": 0.22, "B2GP-PLYP-D3(BJ)": 0.63}, "agreement": "They agree on its sign, and span 0.41 eV (84% of ωB97M-V's).", "of_which_eV": {"zero-point": 0.14, "spin–orbit": 0.0}}, "anion's_vertical_detachment_energy": {"eV": {"ωB97M-V": 1.52, "PBE0-D3(BJ)": 1.48, "r²SCAN-D4": 1.4, "B2GP-PLYP-D3(BJ)": 1.59}, "agreement": "They agree on its sign, and span 0.19 eV (13% of ωB97M-V's).", "of_which_eV": {"spin–orbit": 0.0}}, "the_extra_electron's_orbital_in_the_relaxed_anion_in_ωB97M-V": {"percent_on": {"C 2p": 76, "Co 3d": 7, "Co 4s": 7}, "rms_radius_Å": 2.0, "without_that_electron_it_is_a": "triplet"}, "notes": ["At the neutral's structure, Co(acac)(C4H6)⁻ isn't bound in these calculations, so no vertical affinity is given."]}, "breaking": {"a_threshold_is": "The least energy that an electron has to bring, for two parts at rest in their lowest forms. An ion can appear later than that, since no barrier or rate of breaking is calculated, and attachment happens only at the molecule's resonances, which aren't calculated either. A negative threshold means that the step gives out energy. To break a bond into neutrals or an ion pair, an electron usually has to excite the molecule first, which can take several eV more than the energy given. Only the breaks that are listed were calculated, and another, such as one within a ligand or the loss of H2 or HX, may need less.", "breaks": [{"parts": [{"species": "Co(C4H6)", "name": "(butadiene)cobalt", "spins": {"Co(C4H6)": "quartet", "Co(C4H6)⁺": "triplet", "Co(C4H6)⁻": "triplet"}, "in_ωB97M-V_eV": {"adiabatic ionisation energy": 6.12, "adiabatic electron affinity": 0.57}}, {"species": "acac", "name": "the neutral radical of the acetylacetonato ligand", "spins": {"acac": "doublet", "acac⁺": "singlet", "acac⁻": "singlet"}, "in_ωB97M-V_eV": {"adiabatic ionisation energy, to acac⁺ (rearranged)": 8.28, "adiabatic electron affinity": 2.71}, "notes": ["acac⁺ has 1 new O–C contact at a bonding distance (1.54 Å).", "In the search's def2-SVP, the lowest form with the neutral's bonds is a triplet 1.3 eV higher, which may not be a minimum."]}], "thresholds": [{"bond dissociation energy at 0 K": "Co(acac)(C4H6) → Co(C4H6) + acac", "eV": {"ωB97M-V": 4.45, "PBE0-D3(BJ)": 4.27, "r²SCAN-D4": 4.5, "B2GP-PLYP-D3(BJ)": 4.45}, "agreement": "They agree on its sign, and span 0.23 eV (5% of ωB97M-V's).", "of_which_eV": {"zero-point": -0.15, "spin–orbit": 0.0}}, {"dissociative ionisation": "e⁻ + Co(acac)(C4H6) → Co(C4H6)⁺ + acac + 2 e⁻", "eV": {"ωB97M-V": 10.57, "PBE0-D3(BJ)": 10.67, "r²SCAN-D4": 11.08, "B2GP-PLYP-D3(BJ)": 10.21}, "agreement": "They agree on its sign, and span 0.87 eV (8% of ωB97M-V's).", "of_which_eV": {"zero-point": -0.11, "spin–orbit": 0.0}, "dissociation_energy_of_Co(acac)(C4H6)⁺_into_these_in_ωB97M-V_eV": 4.07}, {"dissociative ionisation": "e⁻ + Co(acac)(C4H6) → Co(C4H6) + acac⁺ (rearranged) + 2 e⁻", "eV": {"ωB97M-V": 12.73, "PBE0-D3(BJ)": 12.64, "r²SCAN-D4": 12.92, "B2GP-PLYP-D3(BJ)": 12.76}, "agreement": "They agree on its sign, and span 0.28 eV (2% of ωB97M-V's).", "of_which_eV": {"zero-point": -0.12, "spin–orbit": 0.0}, "dissociation_energy_of_Co(acac)(C4H6)⁺_into_these_in_ωB97M-V_eV": 6.23}, {"dissociative attachment": "e⁻ + Co(acac)(C4H6) → Co(C4H6)⁻ + acac", "eV": {"ωB97M-V": 3.87, "PBE0-D3(BJ)": 3.81, "r²SCAN-D4": 4.03, "B2GP-PLYP-D3(BJ)": 4.0}, "agreement": "They agree on its sign, and span 0.22 eV (6% of ωB97M-V's).", "of_which_eV": {"zero-point": -0.22, "spin–orbit": 0.0}, "dissociation_energy_of_Co(acac)(C4H6)⁻_into_these_in_ωB97M-V_eV": 4.36}, {"dissociative attachment": "e⁻ + Co(acac)(C4H6) → Co(C4H6) + acac⁻", "eV": {"ωB97M-V": 1.73, "PBE0-D3(BJ)": 1.59, "r²SCAN-D4": 1.79, "B2GP-PLYP-D3(BJ)": 1.64}, "agreement": "They agree on its sign, and span 0.20 eV (12% of ωB97M-V's).", "of_which_eV": {"zero-point": -0.14, "spin–orbit": 0.0}, "dissociation_energy_of_Co(acac)(C4H6)⁻_into_these_in_ωB97M-V_eV": 2.22}, {"ion pair": "e⁻ + Co(acac)(C4H6) → Co(C4H6)⁺ + acac⁻ + e⁻", "eV": {"ωB97M-V": 7.85, "PBE0-D3(BJ)": 7.98, "r²SCAN-D4": 8.37, "B2GP-PLYP-D3(BJ)": 7.4}, "agreement": "They agree on its sign, and span 0.97 eV (12% of ωB97M-V's).", "of_which_eV": {"zero-point": -0.1, "spin–orbit": 0.0}}]}, {"parts": [{"species": "Co(acac)", "name": "(acetylacetonato)cobalt", "spins": {"Co(acac)": "triplet", "Co(acac)⁺": "quartet", "Co(acac)⁻": "quartet"}, "in_ωB97M-V_eV": {"adiabatic ionisation energy": 6.58, "adiabatic electron affinity": 0.34}}, {"species": "1,3-C4H6", "name": "1,3-butadiene", "spins": {"1,3-C4H6": "singlet", "1,3-C4H6⁺": "doublet"}, "in_ωB97M-V_eV": {"adiabatic ionisation energy": 8.76}, "notes": ["No form of 1,3-C4H6⁻ was found that holds its electron and lies less than 1 eV above 1,3-C4H6, in ωB97X-D3(BJ) and without zero-point energy."]}], "thresholds": [{"bond dissociation energy at 0 K": "Co(acac)(C4H6) → Co(acac) + 1,3-C4H6", "eV": {"ωB97M-V": 1.92, "PBE0-D3(BJ)": 2.09, "r²SCAN-D4": 2.42, "B2GP-PLYP-D3(BJ)": 2.05}, "agreement": "They agree on its sign, and span 0.50 eV (26% of ωB97M-V's).", "of_which_eV": {"zero-point": -0.07, "spin–orbit": 0.0}}, {"dissociative ionisation": "e⁻ + Co(acac)(C4H6) → Co(acac)⁺ + 1,3-C4H6 + 2 e⁻", "eV": {"ωB97M-V": 8.5, "PBE0-D3(BJ)": 8.54, "r²SCAN-D4": 9.03, "B2GP-PLYP-D3(BJ)": 8.2}, "agreement": "They agree on its sign, and span 0.83 eV (10% of ωB97M-V's).", "of_which_eV": {"zero-point": -0.06, "spin–orbit": -0.01}, "dissociation_energy_of_Co(acac)(C4H6)⁺_into_these_in_ωB97M-V_eV": 2.0}, {"dissociative ionisation": "e⁻ + Co(acac)(C4H6) → Co(acac) + 1,3-C4H6⁺ + 2 e⁻", "eV": {"ωB97M-V": 10.67, "PBE0-D3(BJ)": 10.77, "r²SCAN-D4": 11.04, "B2GP-PLYP-D3(BJ)": 10.86}, "agreement": "They agree on its sign, and span 0.37 eV (3% of ωB97M-V's).", "of_which_eV": {"zero-point": -0.09, "spin–orbit": 0.0}, "dissociation_energy_of_Co(acac)(C4H6)⁺_into_these_in_ωB97M-V_eV": 4.17}, {"dissociative attachment": "e⁻ + Co(acac)(C4H6) → Co(acac)⁻ + 1,3-C4H6", "eV": {"ωB97M-V": 1.57, "PBE0-D3(BJ)": 1.63, "r²SCAN-D4": 1.83, "B2GP-PLYP-D3(BJ)": 1.44}, "agreement": "They agree on its sign, and span 0.39 eV (25% of ωB97M-V's).", "of_which_eV": {"zero-point": -0.11, "spin–orbit": 0.0}, "dissociation_energy_of_Co(acac)(C4H6)⁻_into_these_in_ωB97M-V_eV": 2.06}, {"ion pair": "e⁻ + Co(acac)(C4H6) → Co(acac)⁻ + 1,3-C4H6⁺ + e⁻", "eV": {"ωB97M-V": 10.33, "PBE0-D3(BJ)": 10.31, "r²SCAN-D4": 10.45, "B2GP-PLYP-D3(BJ)": 10.25}, "agreement": "They agree on its sign, and span 0.20 eV (2% of ωB97M-V's).", "of_which_eV": {"zero-point": -0.13, "spin–orbit": 0.0}}]}], "notes": ["In ωB97M-V the lowest dissociative ionisation here is e⁻ + Co(acac)(C4H6) → Co(acac)⁺ + 1,3-C4H6 + 2 e⁻, at 8.50 eV. It's the lowest in the other methods too.", "In ωB97M-V the lowest dissociative attachment here is e⁻ + Co(acac)(C4H6) → Co(acac)⁻ + 1,3-C4H6, at 1.57 eV. Another is lower in PBE0-D3(BJ) and r²SCAN-D4."]}, "structures": [{"species": "Co(acac)(C4H6)", "spin": "triplet", "⟨S²⟩_in_ωB97M-V": 2.17, "spins_relaxed": ["singlet", "triplet"], "in_ωB97X-D3(BJ)": {"parts": [{"part": "Co", "count": 1, "Hirshfeld_charge_e": 0.24, "Hirshfeld_spin": 2.06}, {"part": "acac", "count": 1, "distances_Å": {"Co–O": [1.908, 1.998]}, "Hirshfeld_charge_e": -0.24, "Hirshfeld_spin": 0.1}, {"part": "C4H6", "count": 1, "distances_Å": {"Co–C": [2.082, 2.082, 2.161, 2.161]}, "Hirshfeld_charge_e": 0.01, "Hirshfeld_spin": -0.16}], "angles_degrees": {"C4H6–Co–O": [115, 149], "O–Co–O": [97]}, "zero_point_energy_eV": 5.483, "atoms_Å": "Co 0.000 0.000 0.000; C -1.576 3.737 -1.048; C -1.509 2.330 -0.500; O -0.366 1.771 -0.608; C -2.660 1.759 0.066; C -2.763 0.460 0.621; C -4.095 0.018 1.188; O -1.832 -0.394 0.695; H -1.296 3.720 -2.112; H -0.833 4.359 -0.525; H -2.572 4.187 -0.939; H -3.560 2.374 0.080; H -3.959 -0.247 2.248; H -4.873 0.787 1.101; H -4.420 -0.894 0.664; C 1.742 -0.267 1.250; C 1.028 -1.447 1.088; C 0.650 -1.967 -0.208; C 0.969 -1.330 -1.400; H 2.461 0.084 0.502; H 1.852 0.161 2.249; H 0.526 -1.887 1.955; H -0.106 -2.758 -0.214; H 1.874 -0.724 -1.510; H 0.515 -1.677 -2.332"}}, {"species": "Co(acac)(C4H6)⁺", "spin": "quartet", "⟨S²⟩_in_ωB97M-V": 3.76, "spins_relaxed": ["doublet", "quartet", "sextet"], "electronic_energies_of_other_low_spins_over_this_one_eV": {"doublet": {"ωB97M-V": 0.09, "PBE0-D3(BJ)": 0.08, "r²SCAN-D4": -0.31, "B2GP-PLYP-D3(BJ)": 0.37}}, "starts_relaxed": {"by the learned potential": 52, "by DFT": 5}, "in_ωB97X-D3(BJ)": {"parts": [{"part": "Co", "count": 1, "Hirshfeld_charge_e": 0.46, "Hirshfeld_spin": 2.61}, {"part": "acac", "count": 1, "distances_Å": {"Co–O": [1.854, 1.876]}, "Hirshfeld_charge_e": 0.03, "Hirshfeld_spin": 0.27}, {"part": "C4H6", "count": 1, "distances_Å": {"Co–C": [2.29, 2.291, 2.442, 2.442]}, "Hirshfeld_charge_e": 0.51, "Hirshfeld_spin": 0.13}], "angles_degrees": {"C4H6–Co–O": [120, 141], "O–Co–O": [99]}, "zero_point_energy_eV": 5.486, "atoms_Å": "Co 0.000 0.000 0.000; C -2.708 -3.005 0.938; C -2.175 -1.667 0.516; O -0.888 -1.577 0.493; C -3.054 -0.623 0.182; C -2.687 0.670 -0.224; C -3.731 1.695 -0.552; O -1.467 1.080 -0.346; H -2.334 -3.237 1.947; H -3.804 -3.036 0.937; H -2.316 -3.778 0.259; H -4.120 -0.836 0.244; H -4.749 1.304 -0.437; H -3.582 2.039 -1.587; H -3.594 2.568 0.104; C 1.850 -0.933 -1.294; C 2.090 0.335 -0.875; C 2.082 0.786 0.546; C 1.831 -0.009 1.616; H 1.791 -1.160 -2.362; H 1.783 -1.789 -0.610; H 2.213 1.123 -1.625; H 2.204 1.863 0.706; H 1.762 -1.102 1.550; H 1.764 0.422 2.619"}}, {"species": "Co(acac)(C4H6)⁻", "spin": "quartet", "⟨S²⟩_in_ωB97M-V": 3.76, "spins_relaxed": ["doublet", "quartet"], "electronic_energies_of_other_low_spins_over_this_one_eV": {"doublet": {"ωB97M-V": 0.1, "PBE0-D3(BJ)": 0.11, "r²SCAN-D4": -0.33, "B2GP-PLYP-D3(BJ)": 0.1}}, "starts_relaxed": {"by the learned potential": 48, "by DFT": 4}, "in_ωB97X-D3(BJ)": {"parts": [{"part": "Co", "count": 1, "Hirshfeld_charge_e": 0.25, "Hirshfeld_spin": 2.56}, {"part": "acac", "count": 1, "distances_Å": {"Co–O": [2.069, 2.075]}, "Hirshfeld_charge_e": -0.46, "Hirshfeld_spin": 0.1}, {"part": "C4H6", "count": 1, "distances_Å": {"Co–C": [2.098, 2.099, 2.36, 2.36]}, "Hirshfeld_charge_e": -0.79, "Hirshfeld_spin": 0.34}], "angles_degrees": {"C4H6–Co–O": [112, 159], "O–Co–O": [89]}, "zero_point_energy_eV": 5.348, "atoms_Å": "Co 0.000 0.000 0.000; C -1.830 3.844 -1.029; C -1.700 2.425 -0.491; O -0.562 1.903 -0.608; C -2.845 1.823 0.083; C -2.884 0.515 0.626; C -4.203 0.020 1.206; O -1.930 -0.299 0.682; H -1.561 3.845 -2.097; H -1.105 4.489 -0.507; H -2.841 4.259 -0.907; H -3.765 2.410 0.110; H -4.046 -0.254 2.261; H -5.009 0.765 1.138; H -4.505 -0.894 0.670; C 1.599 -0.374 1.307; C 1.077 -1.748 1.162; C 0.720 -2.246 -0.071; C 0.844 -1.423 -1.291; H 2.514 -0.145 0.732; H 1.705 -0.035 2.349; H 0.776 -2.314 2.057; H 0.148 -3.186 -0.104; H 1.860 -1.053 -1.519; H 0.387 -1.867 -2.189"}}], "notes_on_the_results": {"doubts": ["In ωB97M-V, Co(acac)(C4H6) is a mixture of spins (⟨S²⟩ is 2.17, against 2.00 for a pure triplet), and no energy is corrected for that.", "The methods disagree on the spin of Co(acac)(C4H6)⁺: the doublet is lower in r²SCAN-D4, by up to 0.31 eV. The relaxed Co(acac)(C4H6)⁺ is taken as the quartet in every method.", "The methods disagree on the spin of Co(acac)(C4H6)⁻: the doublet is lower in r²SCAN-D4, by up to 0.33 eV. The relaxed Co(acac)(C4H6)⁻ is taken as the quartet in every method.", "The methods disagree on the spin of Co(C4H6): the doublet is lower in B2GP-PLYP-D3(BJ), by up to 0.02 eV. The relaxed Co(C4H6) is taken as the quartet in every method.", "The methods disagree on the spin of Co(C4H6)⁻: the quintet is lower in B2GP-PLYP-D3(BJ), by up to 0.07 eV. The relaxed Co(C4H6)⁻ is taken as the triplet in every method.", "In ωB97M-V, Co(C4H6)⁻ is a mixture of spins (⟨S²⟩ is 2.47, against 2.00 for a pure triplet), and no energy is corrected for that.", "In the reference determinant of B2GP-PLYP-D3(BJ), Co(acac) is a mixture of spins (⟨S²⟩ is 2.86, against 2.00 for a pure triplet), which makes B2GP-PLYP-D3(BJ) less sure.", "In B2GP-PLYP-D3(BJ), Co(acac) slid away from the electronic state that it started in.", "In ωB97M-V, Co(acac)(C4H6) at the anion's structure is a mixture of spins (⟨S²⟩ is 2.56, against 2.00 for a pure triplet), and no energy is corrected for that."]}, "run_times": ["ωB97X-D3(BJ) relaxations of a neutral species, with its vibrations, and its single points in four functionals and with spin–orbit coupling, and its ions at that structure, its Hartree–Fock orbitals and its dipole in small fields, in PySCF (25 atoms): 2,752 s on 16 vCPUs (AMD EPYC).", "search over the ions' shapes, conformers and spins, with the learned potential OrbMol-v2, 5 runs (10 to 25 atoms): 46 to 256 s each on 4 vCPUs (AMD EPYC).", "ωB97X-D3(BJ) relaxations of a cation, with its vibrations, and its single points in four functionals and with spin–orbit coupling, in PySCF (25 atoms): 3,358 s on 16 vCPUs (Intel Xeon).", "ωB97X-D3(BJ) relaxations of an anion, with its vibrations, and its single points in four functionals and with spin–orbit coupling, in PySCF (25 atoms): 4,225 s on 16 vCPUs (Intel Xeon).", "ωB97X-D3(BJ) relaxations of a neutral species, with its vibrations, and its single points in four functionals and with spin–orbit coupling, and its ions at that structure, its Hartree–Fock orbitals and its dipole in small fields, in PySCF, 2 runs (10 to 11 atoms): 207 to 2,433 s each on 4 vCPUs (AMD EPYC).", "ωB97X-D3(BJ) relaxations of a cation, with its vibrations, and its single points in four functionals and with spin–orbit coupling, in PySCF, 2 runs (10 to 11 atoms): 285 to 1,334 s each on 4 vCPUs (AMD EPYC).", "ωB97X-D3(BJ) relaxations of an anion, with its vibrations, and its single points in four functionals and with spin–orbit coupling, in PySCF (11 atoms): 3,122 s on 4 vCPUs (AMD EPYC).", "ωB97X-D3(BJ) relaxations of a neutral species, with its vibrations, and its single points in four functionals and with spin–orbit coupling, and its ions at that structure, its Hartree–Fock orbitals and its dipole in small fields, in PySCF, 2 runs (14 to 15 atoms): 653 to 2,831 s each on 8 vCPUs (AMD EPYC).", "ωB97X-D3(BJ) relaxations of a cation, with its vibrations, and its single points in four functionals and with spin–orbit coupling, in PySCF, 2 runs (14 to 15 atoms): 431 to 1,127 s each on 8 vCPUs (AMD EPYC).", "ωB97X-D3(BJ) relaxations of an anion, with its vibrations, and its single points in four functionals and with spin–orbit coupling, in PySCF, 2 runs (14 to 15 atoms): 517 to 3,011 s each on 8 vCPUs (AMD EPYC, Intel Xeon).", "ωB97X-D3(BJ) relaxations of an anion, in PySCF (10 atoms): 63 s on 4 vCPUs (AMD EPYC)."]}